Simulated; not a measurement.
{"formula": "RbYO2", "space_group": "R-3m", "property": "point defect", "of": {"defect": "Cl on O's site"}, "method": {"name": "HSE06 supercell at one k-point, with the atoms held where r²SCAN left them after a search in PBEsol, and corrected for its size", "program": "VASP 6.6.1, with our DFT code for the band gap and the permittivities, and pydefect 0.10.1 for the correction"}, "notes": ["Charges from +1 to −1 were calculated, in a supercell of 48 atoms whose images lie 9.7 Å apart. There, at one mean-value k-point, away from Γ, VASP relaxed nine defect structures with PBEsol, and then, with r²SCAN, the best at each charge that the defect held. A relaxation stops, often at its first step in the second functional, once it is predicted to gain under 4 meV more in the first or 8 meV in the second, and that gain is counted. One that runs out of steps may have up to 50 meV left. The size correction (after Kumagai and Oba) uses a static permittivity of 9.9 to 16.1 by axis.", "Only the nearest neighbours are listed, so longer bonds may be left out.", "The remaining notes are on the crystal's structure and ground state.", "The gap in r²SCAN is typically 20 to 30% too narrow, by our tests."], "caution": "Some of these results are doubtful; see the notes after them.", "structure": {"cell": {"a": 3.482, "c": 19.517}, "sites": [["Rb", "3a", 0, 0, 0], ["Y", "3b", 0, 0, 0.5], ["O", "6c", 0, 0, 0.2253]], "relaxed_in": "r²SCAN", "starting_structure": "a calculated one from the Materials Project"}, "values": {"host_band_gap_eV": 5.16, "stable_charges": [1, 0], "transition_levels": [{"charges": "+1/0", "above_valence_band_eV": 5.12, "below_conduction_band_eV": 0.04, "kind": "shallow donor"}]}, "ground_state": {"method": "r²SCAN", "program": "our DFT code", "energy_above_hull_meV_per_atom": 0, "magnetic_order": "none"}, "notes_on_the_results": {"notes": ["VASP then ran HSE06 on two of the defect's structures and on the perfect cell, with the atoms held. Those are the states that were stable in r²SCAN or might become so, and the hybrid hasn't tested any other charge. The valence-band top is the perfect cell's highest level, moved by r²SCAN's step from its k-point to the true top, and the gap of 5.2 eV is HSE06's by our DFT code.", "As the Fermi level rises through the gap, the defect's charge goes from +1 to 0. (+1/0) is shallow: no deeper state of its electron was found, and a hydrogen-like model with a calculated band mass of 0.59 free-electron masses binds it by roughly 0.043 eV. No negative state was found to be stable in the gap.", "Counting from the valence-band top, the study from r²SCAN's energies, in the same gap, has (+1/0) shallow, about 0.043 eV from the conduction-band bottom by a hydrogen-like model.", "At a charge of +1, it has 3 Y at 2.72 Å, 3 Rb at 2.92 Å and 3 O at 3.28 Å, where O had 3 Y at 2.31 Å, 3 Rb at 2.91 Å and 3 O at 3.05 Å, and lies 0.4 Å off the site.", "In HSE06 some of the charge is in a band at a charge of 0, so that state is left out.", "At a charge of −1 the extra electrons spread widely from each of the search's usual starting structures that settled in PBEsol, whose conduction band lies too low. So three distorted starting structures were relaxed again at a k-point where that band lies 0.29 eV higher. None gave a settled structure with those electrons localised in the gap. A DX centre isn't ruled out.", "These further numbers aren't settled. A state at a charge of 0 isn't counted, since some of the charge is in a band. If it is counted, then by HSE06's own states, at +1 and 0, (+1/0) lies 0.02 eV below the conduction-band bottom. The energy of so spread an electron depends on the cell. At its one k-point, the perfect crystal's lowest empty level lies 0.35 eV above the conduction-band bottom, and the electron gains up to 0.16 eV by exchange with itself.", "A shallow level's depth isn't the hybrid's own, since the model takes its mass and permittivity from the study in r²SCAN. HSE06 often makes so wide a gap too narrow, by a few tenths of an eV or, in the widest, by over 2 eV, so levels may lie further from one edge or both than is given, and one just inside the true gap may be missed.", "Another form of this crystal is 2 meV per atom lower, so this one may be unstable to a distortion that this supercell can't hold."], "on_the_method": {"known_error": "Twenty donors' levels were 0.13 eV from measured ones on average, but the eight deeper than 0.1 eV were 0.3 off and the worst 1.2."}}, "run_times": {"this_property": ["Our DFT code, r²SCAN single point (4 atoms, 196 k-points): 5 s on 4 vCPUs (AMD EPYC).", "Our DFT code, HSE06 single point with band energies (4 atoms, 81 k-points, bands at 2 k-points): 13 s on 16 vCPUs (AMD EPYC).", "Our DFT code, r²SCAN single point with band energies (4 atoms, 432 k-points, bands at 4 k-points): 6 s on 4 vCPUs (AMD EPYC).", "Our DFT code, r²SCAN DFPT Γ-point phonons, permittivity and Born charges with their ground state (4 atoms, 196 k-points, further k-points of its own for the field's response): 11 s on 4 vCPUs (AMD EPYC 9R45).", "pydefect, finite-size charge corrections, 9 runs: 2 to 3 s each on 4 vCPUs, summing to 19 s.", "Its runs, timed or not, include those on the perfect crystal, and the semilocal search for the defect's structures."]}}